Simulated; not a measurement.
{"formula": "Ta3Nb3Sn2", "space_group": "R32", "property": "relaxed structure and formation energy", "method": {"name": "r²SCAN", "program": "dft", "known_error": "On alloys and other crystals with few anions or none in our tests, it missed measured formation enthalpies by 0.05 eV per atom and volumes by 1.5% on average. Its competing phases and elements may have used any of our builds. Put on one zero, their energies agreed within 0.13 meV per atom in nine of ten, but about one magnetic run in fifty ended in another state."}, "notes": ["A learned potential took the relaxation's first steps, and DFT finished it. No distortion of lower symmetry was looked for, except any that an order of spins or orbitals brings, so the crystal may be unstable against one.", "The values with spin–orbit coupling rest on a further run, with no atom moved. All the others leave it out.", "The hull is built from a list of measured and predicted phases of these elements, in the same method. Most of those were relaxed by a learned potential and then loosely by DFT, which in a few left the potential's cell as it was.", "In our tests the cohesive energies of 22 transition metals missed by 0.4 eV per atom on average, and a compound carries its elements' errors in proportion.", "The states at the Fermi level are averaged over about 0.1 eV.", "The formation energy is relative to bcc Ta, bcc Nb and grey Sn.", "r²SCAN puts grey tin, the reference for Sn, about 0.1 eV per atom too far below white tin, the metal (against the real difference in Mehl et al., arXiv:2010.07168). So a metal's formation energy can be about 0.1 eV too high for each Sn atom, as our fit to measured intermetallics also finds, with a wide scatter. That changes its energy above the hull only where elemental Sn is a competing phase."], "values": {"formation_energy_eV_per_atom": -0.153, "energy_above_hull_meV_per_atom": 7, "cohesive_energy_eV_per_atom": 6.36, "band_gap_eV": 0.0, "states_at_fermi_level_per_eV_per_atom": 1.44, "unenhanced_sommerfeld_coefficient_mJ_per_K2_per_mol_of_atoms": 3.4, "density_g_per_cm3": 11.82, "volume_Å3_per_atom": 18.6, "magnetic_order": "none", "formation_energy_with_spin_orbit_eV_per_atom": -0.157, "band_gap_with_spin_orbit_eV": 0.0, "states_at_fermi_level_with_spin_orbit_per_eV_per_atom": 1.42, "dimensions_of_bonding": 3, "is_polar": false, "nearest_neighbours_Å": {"Ta–Nb": 2.65, "Nb–Sn": 2.96}, "neighbours": {"Ta": "6 Nb (2 at 2.65, 2 at 3.23 and 2 at 3.26 Å), 4 Sn at 2.97 Å and 4 Ta (2 at 3.22 and 2 at 3.25 Å)", "Nb": "6 Ta (2 at 2.65, 2 at 3.23 and 2 at 3.26 Å), 4 Sn at 2.96 Å and 4 Nb (2 at 3.24 and 2 at 3.26 Å)", "Sn": "6 Nb at 2.96 Å and 6 Ta at 2.97 Å [icosahedron]"}, "lowest_mixture_of_other_formulas": [{"formula": "TaNb2Sn", "space_group": "P4_2/mmc", "share_of_atoms": 0.664, "formation_energy_eV_per_atom": -0.183, "structure_is_from": "OQMD"}, {"formula": "Ta13Sn3", "space_group": "Pmmm", "share_of_atoms": 0.257, "formation_energy_eV_per_atom": -0.091, "structure_is_from": "our own calculations"}, {"formula": "Nb6Sn5", "space_group": "Immm", "share_of_atoms": 0.079, "formation_energy_eV_per_atom": -0.183, "structure_is_from": "the Materials Project"}], "energy_above_that_mixture_meV_per_atom": 7}, "structure": {"cell": {"a": 7.491, "c": 9.186}, "sites": [["Ta", "9d", 0.7517, 0, 0], ["Nb", "9e", 0.251, 0, 0.5], ["Sn", "6c", 0, 0, 0.2514]], "relaxed_in": "r²SCAN", "before_relaxation": {"source": "a calculated one, made by putting other elements into a structure from the Materials Project or the Crystallography Open Database and relaxing it with the learned potential PET-OMat", "space_group": "R32", "cell": {"a": 7.536, "c": 9.215}, "sites": [["Ta", "9d", 0.7533, 0, 0], ["Nb", "9e", 0.2534, 0, 0.5], ["Sn", "6c", 0, 0, 0.2529]]}}, "notes_on_the_results": {"notes": ["Another structure of this formula, one from OQMD in space group Pmm2, lies 4 meV per atom below the crystal, which counts as a tie, and has nearly the same volume.", "No lower state came from starting with parallel or opposed spins. The first, coarse run had moments, which died in the relaxation."]}, "run_times": {"relaxation_and_ground_state": ["The learned potential PET-MAD, first guess at the structure, which DFT may not use (8 atoms): 10 s on 4 vCPUs (AMD EPYC).", "r²SCAN single point, 8 runs: from 11 s (8 atoms, 54 k-points, spin-polarised) to 56 s (16 atoms, 128 k-points, spin-polarised, light settings) on 4 vCPUs, summing to 3.2 min.", "r²SCAN single point, 9 runs (spin-polarised, light settings): from 11 s (8 atoms, 256 k-points) to 24 s (16 atoms, 128 k-points) on 16 vCPUs (AMD EPYC), summing to 2.5 min.", "r²SCAN relaxation, 2 runs (8 atoms, 256 k-points, spin-polarised, 5 steps): 13 to 15 s each on 16 vCPUs (AMD EPYC).", "r²SCAN single point with band energies (8 atoms, 500 k-points, bands at 155 k-points): 13 s on 16 vCPUs (AMD EPYC).", "r²SCAN single point with density of states (8 atoms, 128 k-points, 1,024-point k-mesh for the density of states): 20 s on 4 vCPUs (AMD EPYC).", "r²SCAN+SOC single point with density of states (8 atoms, 128 k-points, 1,024-point k-mesh for the density of states): 22 s on 16 vCPUs (AMD EPYC).", "Together these used 72 vCPU-minutes."]}}